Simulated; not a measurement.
{"material": "amorphous Si₈₆Al₁₄ oxynitride with 81% N", "family": "silicate glasses and oxynitrides", "design": {"base": "Si", "second": "Al", "second_percent": 14, "third": null, "third_percent": 0, "fourth": null, "fourth_percent": 0, "nitrogen": 81}, "nominal_atomic_percent": {"Al": 5.9, "N": 46.88, "O": 11.0, "Si": 36.23}, "method": "One cell of this glass, which learned potentials quenched from the melt and DFT then relaxed. One cell's values scatter about the glass's. Springs kept the hot anions from pairing. So fast a quench leaves more disorder than a real glass has, and the composition may really crystallise or unmix. VASP then calculated the cells in r²SCAN+rVV10 at one k-point, without spin. A cell counts as relaxed if no force is over 0.15 eV/Å. A learned potential proposes how the ions follow a strain or a field, and directions in which it slides are pinned. That can leave one cell's modulus a fifth too high. The moduli are Voigt's averages, an upper bound. Neighbours are counted within 1.32 times the cation's usual distance to its three nearest anions, and their means are over the cations. The mean bond length averages each kind of bond's median. The formation energy is from the elements' crystals and molecules, whose runs had their own cutoff and k-meshes, with no correction. The electrons' responses are plain r²SCAN's. The spectrum is of independent electrons on a finer mesh, with the empty bands raised by HSE06's shift. Tauc's line is fitted where α is 30,000 to 200,000 per cm, and no gap is given where it ends well below the cells' lowest transitions. The index is at 633 nm, from ε∞ in a finite field, with that spectrum's dispersion.", "check_against_measurements": {"summary": "Against measurements on dense films and bulk glasses of oxides and oxynitrides, this method's mean error, and its root-mean-square error in a change, were: density 1% low and 5% (45 cases); Young's modulus 18% low and 21% (29 cases); index 1% high and 3% (34 cases); dielectric constant κ 3% low and 37% (76 cases); Tauc gap 13% low and 23% (31 cases, and 1 with no value). Over amorphous materials of all sorts, they were 1% high and 2% for 50 bond lengths, and 1% high and 13% for 53 coordination numbers. No formation energy or thermal conductivity was compared.", "properties": {"density": {"bar": "met", "least_change_taken_as_resolved": "12%"}, "Young's modulus": {"bar": "missed, with an error in a change of 21% (23% among films), against a bar of 11% and 64% for predicting no change", "least_change_taken_as_resolved": "26%"}, "refractive index": {"bar": "missed, with an error in a change of 4.1% among films, against a bar of 3.5% and 19% for predicting no change", "least_change_taken_as_resolved": "7%"}, "dielectric constant κ": {"bar": "missed, with an error in a change of 37% (45% among films), against a bar of 15% and 90% for predicting no change", "least_change_taken_as_resolved": "57%"}, "Tauc gap": {"bar": "missed, with an error in a change of 23%, against a bar of 9% and 39% for predicting no change", "least_change_taken_as_resolved": "26%"}, "mean bond length": {"bar": "missed, with an error in a change of 2.7% among films, against a bar of 2% and 22% for predicting no change", "least_change_taken_as_resolved": "4%"}, "mean coordination number": {"bar": "missed, with an error in a change of 13% (15% among films), against a bar of 10% and 69% for predicting no change", "least_change_taken_as_resolved": "17%"}}}, "atoms_in_the_cell": {"Al": 6, "N": 48, "O": 11, "Si": 37}, "density_g_per_cm3": 3.032, "youngs_modulus_gpa": 232.451, "mean_coordination": 4.047, "mean_bond_length_angstrom": 1.741, "formation_energy_ev_per_atom": -1.459, "static_dielectric_constant": 8.245, "refractive_index": 1.96, "tauc_gap_ev": 4.992, "bulk_modulus_gpa": 169.039, "shear_modulus_gpa": 91.458, "electronic_dielectric_constant": 3.747, "hse06_gap_between_levels_at_gamma_ev": 4.4, "failures": [], "structure_from_the_learned_potential": {"cubic_cell_side_angstrom": 10.394, "positions_angstrom": {"Al": [[8.941, 6.518, 1.883], [3.512, 1.835, 7.636], [2.597, 2.33, 2.896], [1.328, 7.76, 6.228], [3.867, 6.857, 4.701], [2.144, 8.419, 1.203]], "N": [[8.742, 8.381, 8.993], [6.439, 9.375, 0.101], [0.594, 8.876, 7.522], [8.427, 9.642, 6.497], [1.864, 6.639, 1.653], [4.918, 6.003, 3.498], [7.466, 5.78, 2.515], [3.684, 4.559, 5.263], [4.631, 2.174, 6.183], [0.773, 4.753, 6.31], [3.49, 3.678, 7.937], [6.608, 8.214, 5.124], [4.093, 0.774, 9.036], [4.37, 7.301, 6.378], [8.868, 8.244, 1.325], [6.307, 8.587, 2.554], [1.885, 5.18, 9.543], [3.17, 8.787, 8.44], [4.771, 4.308, 0.068], [5.284, 6.983, 0.957], [7.383, 1.824, 5.926], [1.242, 8.808, 3.074], [1.429, 3.687, 3.813], [1.149, 0.557, 9.355], [6.424, 3.795, 4.189], [9.694, 2.032, 0.221], [5.088, 10.049, 6.584], [4.313, 6.152, 8.897], [8.797, 9.242, 3.71], [10.242, 0.676, 5.061], [8.994, 3.292, 2.78], [4.147, 3.315, 2.683], [4.03, 8.608, 3.891], [2.444, 0.818, 4.029], [7.747, 0.621, 1.737], [3.695, 9.445, 0.982], [9.362, 7.306, 6.02], [9.779, 6.13, 0.23], [0.021, 0.764, 2.183], [5.908, 8.489, 8.219], [7.146, 6.338, 9.599], [0.959, 8.514, 10.232], [2.391, 1.601, 1.095], [1.939, 6.561, 4.649], [9.412, 1.602, 7.76], [1.86, 1.397, 6.914], [5.181, 1.429, 0.915], [9.74, 5.58, 8.102]], "O": [[8.492, 4.512, 5.768], [10.181, 5.923, 3.139], [6.089, 4.305, 6.762], [6.713, 3.401, 1.548], [7.308, 1.418, 9.493], [5.835, 0.369, 4.222], [8.227, 3.842, 9.351], [2.065, 6.613, 7.387], [0.779, 3.218, 8.584], [0.714, 4.189, 1.369], [1.982, 9.329, 5.497]], "Si": [[0.809, 1.182, 0.566], [0.118, 4.138, 2.875], [9.582, 5.533, 6.408], [5.752, 1.025, 5.758], [7.076, 8.144, 9.356], [8.633, 5.421, 9.382], [1.512, 0.668, 5.486], [5.612, 9.172, 4.027], [9.055, 1.761, 1.801], [4.521, 3.809, 6.597], [1.08, 5.558, 0.555], [8.682, 2.263, 9.236], [8.29, 8.531, 5.189], [6.03, 6.688, 2.478], [3.71, 0.734, 0.351], [9.381, 8.576, 7.431], [6.645, 0.698, 0.392], [5.503, 5.872, 10.062], [1.212, 6.967, 3.169], [7.146, 3.57, 5.725], [10.301, 10.126, 3.535], [0.942, 4.786, 8.087], [1.541, 9.327, 8.836], [7.929, 9.342, 2.201], [4.773, 4.349, 3.865], [8.833, 0.91, 6.28], [1.944, 4.753, 5.062], [3.523, 4.676, 9.284], [9.771, 7.969, 10.317], [4.585, 9.762, 8.24], [5.115, 3.113, 1.286], [5.646, 8.376, 6.534], [3.524, 7.191, 7.844], [0.706, 1.68, 8.103], [2.66, 9.527, 3.967], [5.208, 8.671, 1.065], [7.431, 4.079, 2.836]]}}, "structure_relaxed_by_dft": {"cubic_cell_side_angstrom": 10.392, "positions_angstrom": {"Al": [[8.945, 6.517, 1.891], [3.515, 1.829, 7.634], [2.6, 2.329, 2.896], [1.317, 7.756, 6.23], [3.866, 6.861, 4.702], [2.14, 8.42, 1.206]], "N": [[8.737, 8.378, 8.988], [6.428, 9.385, 0.094], [0.595, 8.877, 7.524], [8.428, 9.643, 6.489], [1.871, 6.632, 1.657], [4.912, 6.01, 3.496], [7.466, 5.779, 2.513], [3.684, 4.566, 5.265], [4.63, 2.171, 6.185], [0.771, 4.749, 6.312], [3.482, 3.672, 7.935], [6.608, 8.21, 5.114], [4.104, 0.778, 9.03], [4.379, 7.294, 6.376], [8.858, 8.241, 1.32], [6.312, 8.583, 2.547], [1.881, 5.179, 9.541], [3.17, 8.784, 8.442], [4.766, 4.305, 0.063], [5.281, 6.983, 0.953], [7.381, 1.829, 5.931], [1.244, 8.804, 3.066], [1.435, 3.683, 3.812], [1.162, 0.559, 9.359], [6.421, 3.801, 4.191], [9.685, 2.012, 0.216], [5.109, 10.049, 6.584], [4.311, 6.144, 8.888], [8.803, 9.24, 3.706], [10.236, 0.683, 5.063], [8.993, 3.294, 2.779], [4.145, 3.32, 2.681], [4.029, 8.616, 3.893], [2.441, 0.821, 4.032], [7.743, 0.62, 1.734], [3.688, 9.443, 0.975], [9.366, 7.305, 6.019], [9.78, 6.128, 0.232], [0.024, 0.767, 2.181], [5.908, 8.484, 8.219], [7.147, 6.333, 9.598], [0.951, 8.514, 10.24], [2.391, 1.606, 1.098], [1.938, 6.561, 4.656], [9.414, 1.601, 7.763], [1.865, 1.393, 6.916], [5.174, 1.432, 0.914], [9.73, 5.571, 8.104]], "O": [[8.49, 4.517, 5.761], [10.186, 5.918, 3.143], [6.085, 4.304, 6.768], [6.709, 3.404, 1.55], [7.299, 1.426, 9.49], [5.844, 0.371, 4.216], [8.225, 3.842, 9.363], [2.065, 6.612, 7.383], [0.789, 3.212, 8.588], [0.712, 4.184, 1.37], [1.97, 9.323, 5.493]], "Si": [[0.809, 1.184, 0.567], [0.122, 4.13, 2.879], [9.582, 5.533, 6.411], [5.755, 1.028, 5.756], [7.072, 8.144, 9.36], [8.628, 5.42, 9.388], [1.508, 0.676, 5.487], [5.612, 9.171, 4.019], [9.048, 1.759, 1.8], [4.518, 3.807, 6.598], [1.083, 5.553, 0.559], [8.679, 2.263, 9.234], [8.287, 8.532, 5.183], [6.03, 6.687, 2.477], [3.706, 0.736, 0.348], [9.38, 8.582, 7.427], [6.638, 0.703, 0.391], [5.499, 5.87, 10.055], [1.224, 6.965, 3.172], [7.142, 3.574, 5.723], [10.304, 10.13, 3.534], [0.94, 4.779, 8.09], [1.54, 9.32, 8.842], [7.93, 9.344, 2.2], [4.77, 4.356, 3.861], [8.836, 0.916, 6.277], [1.945, 4.747, 5.064], [3.519, 4.675, 9.276], [9.765, 7.966, 10.312], [4.585, 9.76, 8.238], [5.111, 3.113, 1.282], [5.652, 8.372, 6.53], [3.526, 7.19, 7.838], [0.71, 1.673, 8.104], [2.655, 9.528, 3.965], [5.203, 8.671, 1.058], [7.431, 4.077, 2.838]]}}, "run_times": ["melt and quench on the learned potential PET-MAD-S 1.6 (with VASP's single points, to correct its pressure), 6 runs (100 to 102 atoms): 3,208 to 9,278 s each on 4 vCPUs (AMD EPYC, Intel Xeon).", "r²SCAN+rVV10 relaxation in VASP, 6 runs (100 to 102 atoms): 159 to 345 s each on 16 vCPUs (AMD EPYC, Intel Xeon).", "r²SCAN response to a field in VASP, 4 runs (100 to 102 atoms): 325 to 932 s each on 16 vCPUs (AMD EPYC, Intel Xeon).", "r²SCAN+rVV10 force constants in VASP, 4 runs (100 to 102 atoms): 298 to 565 s each on 16 vCPUs (AMD EPYC, Intel Xeon).", "r²SCAN+rVV10 elastic constants in VASP, 6 runs (100 to 102 atoms): 442 to 2,869 s each on 16 vCPUs (AMD EPYC, Intel Xeon).", "HSE06 levels in VASP, 4 runs (100 to 102 atoms): 81 to 177 s each on 16 vCPUs (AMD EPYC, Intel Xeon).", "r²SCAN optical spectrum in VASP, 4 runs (100 to 102 atoms): 321 to 659 s each on 16 vCPUs (AMD EPYC, Intel Xeon)."]}